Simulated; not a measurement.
{"formula": "Ca2La4As3N2", "space_group": "I4/mmm", "property": "optical response and colour of a metal", "method": {"name": "r²SCAN+rVV10", "program": "dft", "known_error": "In our tests on 21 metals, its reflectance near 633 nm missed the measured one by 4 percentage points in the median, but by 19 to 28 in copper, TiN and AuAl₂, and in an earlier test by 38 in VN."}, "notes": ["The spectrum is that of independent particles, without local fields or spin–orbit coupling. The free electrons' damping isn't calculated, but taken as 0.1 eV. The transitions between bands are smeared by 0.1 eV, and their lifetimes, which would smooth peaks and dips, are left out.", "A reflectance is a flat surface's at normal incidence, and the colour is that of its mirror reflection in daylight. They and ε are means over polarisations. The film is free-standing and has that mean ε, and the sunlight is AM1.5G. The sphere is far smaller than the wavelength, and a value for a range is a mean over photon energy.", "r²SCAN+rVV10 misplaces the f levels of La, so the transitions from or to them are unreliable.", "The lowest plasmon is taken as the first energy at which ε₁ rises through zero with an ε₂ under 2, or under 5 if that zero is sharp. The strongest peak of energy loss can lie far higher."], "structure": {"cell": {"a": 4.846, "c": 24.048}, "sites": [["Ca", "4e", 0, 0, 0.298], ["La", "8g", 0, 0.5, 0.0869], ["As", "2a", 0, 0, 0], ["As", "4e", 0, 0, 0.1759], ["N", "4e", 0, 0, 0.3951]], "relaxed_in": "r²SCAN+rVV10", "starting_structure": "a calculated one from the Alexandria database"}, "values": {"unscreened_plasma_energy_of_free_electrons_eV": 2.04, "least_unscreened_plasma_energy_over_polarisations_eV": 0.42, "polarisation_of_plasmon_and_onset": "across c", "lowest_plasmon_eV": 0.82, "interband_onset_eV": null, "width_of_clear_window_above_plasmon_eV": 0.62, "reflectance_percent": {"450 nm": 34, "550 nm": 30, "633 nm": 31, "650 nm": 31}, "permittivity_at_633_nm": {"ε1": 9.9, "ε2": 5.3}, "interband_ε2": {"0.5 eV": 3.0, "0.75 eV": 0.82, "1 eV": 0.24, "1.25 eV": 0.24, "1.5 eV": 2.7, "2 eV": 5.2, "3 eV": 8.8, "5 eV": 8.5}, "colour_CIELAB": {"L*": 62, "a*": 2, "b*": -5, "C*": 6}, "sunlight_absorbed_by_an_opaque_piece_percent": 69, "daylight_through_a_10_nm_film_percent": 53, "width_of_hyperbolic_range_eV": 0.46, "absorption_of_a_small_sphere_in_water_um2_per_um3": {"400 to 700 nm": 6.5, "700 to 1350 nm": 1.6}, "mean_interband_ε2_from_800_to_2500_nm": 1.0}, "ground_state": {"method": "r²SCAN+rVV10", "program": "dft", "energy_above_hull_meV_per_atom": 101, "magnetic_order": "none"}, "notes_on_the_results": {"notes": ["The free electrons' plasma energy is 2.04 eV (2.5 across c and 0.4 along c). The plasmon is given for light polarised across c, where the crystal conducts best. With the transitions between bands, the lowest plasmon lies at 0.82 eV, where that polarisation's ε₁ rises through zero and ε₂, with the free electrons' part, is 1.3. By axis, the lowest plasmons are: 0.82 eV across c and none under 8 eV (a zero at 6.24 eV is too damped) along c.", "Up to 8 eV, the mean ε₂ of the transitions between bands has a local peak of 14 at 3.7 eV. For light polarised across c, the ε₂ of the transitions between bands is already over 1 at 0.3 eV, the lowest energy that is looked at, so no onset is given. But it falls under 1 higher up. Counting only energies below 5 eV, it stays there longest from 0.62 eV, and that stretch ends at 1.45 eV. It stays under 1 from the plasmon up to 1.45 eV, which is a clear window of 0.62 eV.", "Between 0.5 and 5 eV, a small sphere of it in water absorbs with its most prominent peak at 0.72 eV, where its cross-section for each volume is 25 μm² per μm³ and ε is −3.4 + 2.1i for the polarisation that absorbs most. By 5 eV that cross-section has risen further, to 55. The sphere's plasmon needs ε₁ near −3.5 and a small ε₂.", "From 0.3 eV, the lowest energy that is looked at, to 0.76 eV the crystal is hyperbolic: ε₁ is negative for one polarisation and positive for another, and in both larger in size than ε₂. The loss matters least at 0.61 eV, where ε is −8.7 + 3.7i across c and 8.6 + 3.6i along c. Its upper end is set by the negative ε₁, and just beyond it ε is −1.6 + 1.7i across c."]}, "run_times": {"this_property": ["r²SCAN+rVV10 single point with independent-particle optics (11 atoms, 243 k-points, 198 bands, k·p interpolation between the k-points): 3.5 min on 4 vCPUs (Intel Xeon)."]}}